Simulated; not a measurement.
{"series": "Knocking Si, kicked with any ligands of its own, off α-cristobalite SiO₂(101) with 4.9 F per nm², along the normal, after a modification (1 in the cell, or 0.6 per nm²)", "what_changes": "the modifier, and with it the site", "about": "These values are gathered from the members' own records, and the series may have further members that aren't given here. A pair of members is compared in the methods that have both. The methods disagree on it if two put it in opposite orders, each by more than any stated margin, and it's otherwise too close to tell if one is within that margin. Signs are counted likewise. A percentage is null where the mean size is within the margin. Agreement between methods doesn't show that they're right.", "quantities": [{"quantity": "the least kick that takes it off, in eV", "methods_and_checks": ["Molecular dynamics in r²SCAN in VASP, on few k-points, with each threshold found to within 3%. Where surfaces are compared, each has one site, chosen for its few bonds to the host, and beside a foreign atom if any is. It needn't be the easiest site. A group's atoms all get the same velocity, and the threshold for a recoil of just one of them could be quite different. A sample was searched again in other functionals. Three thresholds in r²SCAN were checked against electron-beam damage. A threshold's largest part is the energy to free an atom, which was checked by 24 elements' cohesive energies, without zero-point or spin–orbit terms. In r²SCAN those are a mean of 0.36 eV (6%) off, and the differences between elements 0.51 eV (25%), of which 94% have the right sign. The three thresholds meet the marks that were set beforehand, and those differences miss theirs, of 20%. Neither check has a surface of this sort, so it's unchecked."], "members": [{"member": "O replaced by 2 F: SiF₂ from atom 88, with 2 bonds to O", "note": "SiF₂O leaves.", "r²SCAN": 17.2}, {"member": "added HF: SiF(OH) from atom 90, with 2 bonds to O", "note": "SiFO(OH) leaves.", "r²SCAN": 16.5}]}, {"quantity": "the frozen removal energy, in eV", "methods_and_checks": ["In VASP, on few k-points. The energy to take the kicked atoms far away with every atom frozen, theirs and the slab's, as single points on the r²SCAN structure. The slab and the free atoms are each neutral, and each the lowest that a few starting spins led to. The other methods start from r²SCAN's electronic states, and only rVV10 has long-range dispersion. Nothing relaxes, so it's more than a desorption energy. It can't be measured."], "members": [{"member": "O replaced by 2 F: SiF₂ from atom 88, with 2 bonds to O", "r²SCAN": 10.56, "r²SCAN+rVV10": 10.75, "PBEsol": 10.47, "RPBE": 9.33, "HSE06": 10.31}, {"member": "added HF: SiF(OH) from atom 90, with 2 bonds to O", "r²SCAN": 10.75, "r²SCAN+rVV10": 10.96, "PBEsol": 10.65, "RPBE": 9.5, "HSE06": 10.5}], "agreement": {"margin": 0.1, "all methods": {"on_each_member's_sign": {"agree": 2, "disagree": 0}, "on_each_pair's_order": {"agree": 1, "disagree": 0}}, "r²SCAN+rVV10 against r²SCAN": {"on_each_member's_sign": {"agree": 2, "disagree": 0}, "on_each_pair's_order": {"agree": 1, "disagree": 0}, "mean_difference": 0.2, "mean_absolute_difference_as_percent_of_the_mean_size": 1.9, "mean_absolute_difference_in_changes_between_members_as_percent_of_their_mean_size": 10.5}, "PBEsol against r²SCAN": {"on_each_member's_sign": {"agree": 2, "disagree": 0}, "on_each_pair's_order": {"agree": 1, "disagree": 0}, "mean_difference": -0.095, "mean_absolute_difference_as_percent_of_the_mean_size": 0.9, "mean_absolute_difference_in_changes_between_members_as_percent_of_their_mean_size": 5.3}, "RPBE against r²SCAN": {"on_each_member's_sign": {"agree": 2, "disagree": 0}, "on_each_pair's_order": {"agree": 1, "disagree": 0}, "mean_difference": -1.24, "mean_absolute_difference_as_percent_of_the_mean_size": 11.6, "mean_absolute_difference_in_changes_between_members_as_percent_of_their_mean_size": 10.5}, "HSE06 against r²SCAN": {"on_each_member's_sign": {"agree": 2, "disagree": 0}, "on_each_pair's_order": {"agree": 1, "disagree": 0}, "mean_difference": -0.25, "mean_absolute_difference_as_percent_of_the_mean_size": 2.3, "mean_absolute_difference_in_changes_between_members_as_percent_of_their_mean_size": 0.0}}}]}